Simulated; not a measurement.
{"material": "amorphous SiO₂/largely crystalline HfO₂ with an oxide layer of In, at 10.9×10¹⁴ cations/cm²", "family": "thinner and thicker dipole layers between amorphous silica and largely crystalline hafnia", "design": {"dopant": "In", "codopant": null, "share": 50, "cations": 12}, "added_cations_1e14_per_cm2": {"In": 10.88}, "method": "Learned potentials made this structure. NEP89 quenched the two films, and PET-MAD relaxed them, and then, with every mass set to 25 u, melted the middle of the stack at 5000 K, held it at 3200 K for 4.5 ps, cooled it to 1400 K in 9 ps and then to 100 K, and relaxed it. r²SCAN at 500 eV (PAW, Γ point, dipole correction) then relaxed it for up to 12 steps, towards 0.12 eV/Å. Atoms tagged 0 stayed where the potentials put them, and those tagged 2 moved as one body. The undoped stacks' and crystalline oxides' values were calculated beforehand in the DFT code, with the same PAW files. A threshold shift is the vacuum step of a blank, which is the same stack with a layer of HfO₂, less this stack's. The blank's layer has as many cations as this one. What HSE06 adds to the blank is taken from a blank with eight. No cell was tested for whether bonds still join the silica to the hafnia.", "check_against_measurements": "At this dose the method failed its check. With La, Al and Y, mean shifts from the blank were 0.37 V off, where predicting no shift gives 0.29, though the three came out in the measured order. From the stack with no layer, which wasn't the check's zero, they were 0.20 V off. The measured values were interpolated or scaled from other doses, and the other elements and quantities are unchecked at this one. No measured shift was compared for In.", "limits": "There is no silicon channel, gate metal or fixed charge, and the layer was put at the interface by hand. The potentials have no explicit long-range electrostatics. PET-MAD's energies favour large dipoles more than r²SCAN's do, so it probably exaggerates differences between layers. The slab's free faces can set its gap. The melt's height is fixed by an assumed volume for each oxide, which the added thickness mostly repeats.", "note": "This is one small glass. Its step scatters from glass to glass by 0.6 to 1.2 V, depending on the layer, so only the mean of many is a prediction. A state's shares are as the DFT code divides it among the atoms, and another division would give other shares.", "zero_of_the_shifts": "The blank only adds HfO₂ to HfO₂, which should shift nothing, yet its vacuum step lies 0.41 ± 0.05 V from that of the stack with no layer, for an unknown cause. So the zero of these shifts is unsure by about that much, and those from the blank were mostly more negative than the measured ones. This layer's mean shift is negative from the blank and positive from the stack with no layer, so the calculation doesn't show which way it moves a threshold.", "threshold_shift_of_all_cells_V": {"mean": -0.212, "standard_error": 0.07, "cells": 126, "mean_from_the_stack_with_no_layer": 0.197}, "r2SCAN": {"vacuum_step_hafnia_less_silica_eV": -1.925, "slab_gap_eV": 3.105, "highest_filled_state_shares": {"O": 0.96, "Si": 0.01, "Hf": 0.01, "In": 0.02}, "lowest_empty_state_shares": {"O": 0.57, "Si": 0.03, "Hf": 0.07, "In": 0.33}, "threshold_shift_V": -0.12, "largest_force_left_eV_per_angstrom": 0.055, "dopants": {"In": {"effective_coordination_number": 5.03, "oxygen_bond_angstrom": 2.149, "share_of_its_oxygens_on_Si": 0.43, "share_of_its_oxygens_on_Hf": 0.64}}, "Si_O_Si_bridges": 38, "oxygens_on_one_Si": 20, "O_O_bonds": 0}, "structure_from_the_learned_potentials": {"cell_angstrom": [10.5, 10.5, 30.0], "elements": "O O O O Si O O Si O O O Si O O Si O O Si O O O O O O O O O O Si O Si O Si O O Si O Si O O O O Si O Si O O Si O O Si Si Si O O Si O O O O O Si Si O Si Si O Si Si Si O O O O O O O O O O Hf Hf Hf Hf Hf O Hf O O Hf Hf O O O O O O O O Hf O O O Hf Hf O Hf O O Hf Hf O Hf O O Hf O O O O O O Hf O O Hf Hf Hf O O Hf Hf Hf O Hf O O O O O O O O O O O O In In In O O O O In O O In In O In In In O O O In O In O O O In O", "tags": "010000101011000010001100101101100111011101101010101010001111111000110110212121212221211122121222221122121221111222212111122112112111222211111221111111111111111111111111111111", "positions_angstrom": [[1.927, 1.31, 7.519], [6.908, 10.236, 11.762], [3.949, 4.829, 5.747], [0.362, 1.265, 5.398], [1.901, 1.433, 5.886], [4.692, 8.739, 5.263], [3.773, 8.144, 11.882], [2.369, 4.428, 5.877], [2.369, 2.995, 14.295], [0.579, 6.617, 7.321], [1.249, 4.734, 11.771], [6.285, 5.081, 11.849], [9.398, 4.539, 7.098], [5.057, 4.369, 7.948], [8.849, 8.543, 5.943], [2.846, 0.21, 5.371], [6.642, 7.461, 17.388], [0.757, 1.27, 8.635], [10.086, 7.746, 5.222], [2.122, 8.178, 5.742], [7.743, 4.104, 15.306], [0.923, 7.378, 15.169], [7.41, 8.107, 5.31], [7.438, 3.297, 8.324], [4.966, 2.815, 9.973], [5.612, 6.641, 6.557], [4.894, 7.912, 9.423], [0.824, 7.637, 12.29], [5.364, 5.053, 6.517], [9.489, 3.434, 11.241], [2.077, 1.737, 13.263], [6.166, 9.104, 7.381], [8.04, 3.655, 6.847], [2.181, 0.424, 14.213], [0.143, 4.919, 9.398], [9.694, 8.981, 8.797], [9.86, 1.13, 7.83], [4.244, 9.219, 16.636], [3.002, 10.238, 16.797], [0.795, 2.047, 10.021], [2.357, 2.89, 5.324], [10.233, 7.789, 9.759], [6.3, 10.296, 13.316], [6.804, 4.389, 6.036], [8.353, 5.224, 14.271], [1.598, 4.3, 7.333], [4.195, 8.237, 18.022], [5.981, 8.136, 6.074], [5.12, 0.038, 9.36], [1.528, 5.65, 5.123], [10.246, 2.014, 11.331], [9.491, 1.085, 6.243], [6.031, 3.735, 9.125], [8.904, 10.156, 5.792], [3.611, 9.394, 7.569], [0.962, 7.053, 5.804], [5.707, 6.612, 11.756], [9.003, 8.727, 11.92], [8.374, 9.628, 9.539], [0.511, 10.024, 8.937], [6.646, 4.693, 10.316], [8.354, 9.981, 11.108], [4.404, 7.159, 10.772], [8.875, 8.168, 7.517], [4.966, 9.235, 8.46], [0.256, 5.11, 7.836], [4.9, 0.507, 13.005], [10.327, 4.787, 10.961], [3.306, 9.262, 5.97], [10.03, 7.609, 11.342], [0.564, 1.834, 12.682], [8.444, 2.309, 6.023], [2.596, 6.616, 24.815], [2.594, 0.58, 21.094], [2.592, 1.367, 24.818], [1.11, 3.31, 20.131], [6.093, 9.056, 24.874], [5.858, 4.693, 17.57], [4.34, 1.406, 22.864], [7.787, 5.205, 19.339], [9.594, 5.245, 23.344], [4.344, 2.66, 24.448], [0.845, 7.908, 24.446], [0.909, 6.504, 17.07], [7.842, 7.909, 24.445], [2.516, 8.081, 20.47], [0.778, 6.898, 20.776], [0.748, 0.274, 19.015], [7.843, 1.409, 22.863], [0.844, 2.658, 24.446], [0.687, 1.387, 20.651], [2.594, 9.057, 24.877], [1.045, 5.799, 19.126], [0.845, 4.13, 23.058], [0.84, 1.408, 22.862], [2.594, 3.808, 24.875], [9.592, 6.613, 24.816], [7.841, 6.659, 22.861], [6.078, 0.088, 21.258], [4.53, 1.316, 20.698], [6.092, 6.616, 24.816], [9.594, 3.804, 24.869], [6.138, 7.812, 20.262], [2.596, 10.495, 23.349], [1.099, 6.118, 13.488], [6.093, 1.367, 24.818], [6.093, 5.245, 23.345], [6.372, 2.434, 20.13], [9.648, 5.398, 21.213], [6.113, 9.234, 18.793], [2.557, 4.248, 19.058], [7.843, 9.382, 23.058], [6.094, 10.496, 23.348], [9.594, 9.053, 24.869], [6.094, 3.807, 24.872], [5.848, 4.253, 19.566], [4.341, 6.657, 22.859], [0.538, 0.874, 16.383], [9.518, 7.789, 20.389], [1.16, 8.318, 17.699], [5.975, 5.441, 21.23], [4.343, 4.13, 23.058], [4.343, 7.907, 24.446], [4.476, 10.451, 19.218], [7.826, 10.19, 18.878], [7.844, 2.66, 24.446], [9.453, 0.588, 17.665], [7.918, 6.7, 20.752], [4.344, 9.38, 23.059], [2.623, 5.594, 21.246], [4.642, 6.347, 17.031], [4.168, 6.888, 20.798], [9.595, 10.495, 23.346], [0.847, 9.381, 23.059], [2.594, 5.245, 23.346], [7.843, 4.132, 23.057], [4.039, 3.196, 19.989], [8.178, 1.849, 17.032], [4.244, 5.714, 19.172], [9.65, 0.248, 21.315], [9.402, 2.143, 19.485], [9.594, 1.363, 24.818], [0.843, 6.656, 22.861], [8.102, 6.622, 15.128], [7.256, 0.56, 14.365], [9.197, 9.445, 16.378], [6.215, 8.76, 13.939], [9.775, 4.211, 19.33], [4.543, 7.374, 13.658], [4.71, 0.988, 11.041], [3.616, 5.827, 10.313], [3.979, 8.046, 15.581], [2.715, 5.665, 17.033], [3.0, 2.066, 11.895], [6.805, 2.174, 15.609], [9.751, 5.306, 17.426], [9.483, 6.072, 11.459], [7.878, 1.069, 20.601], [7.727, 5.536, 16.997], [5.091, 4.122, 12.466], [2.574, 1.729, 16.076], [2.43, 9.579, 18.927], [4.215, 4.127, 14.445], [5.738, 9.854, 16.722], [5.197, 5.836, 15.166], [7.497, 5.081, 12.896], [7.446, 8.636, 15.656], [4.77, 2.496, 15.57], [0.876, 9.47, 15.674], [9.954, 5.106, 14.047], [9.184, 0.847, 11.255], [3.031, 5.743, 13.628], [3.301, 4.068, 11.217], [2.429, 3.008, 17.636]]}, "structure_after_r2SCAN": {"cell_angstrom": [10.5, 10.5, 30.0], "elements": "O O O O Si O O Si O O O Si O O Si O O Si O O O O O O O O O O Si O Si O Si O O Si O Si O O O O Si O Si O O Si O O Si Si Si O O Si O O O O O Si Si O Si Si O Si Si Si O O O O O O O O O O Hf Hf Hf Hf Hf O Hf O O Hf Hf O O O O O O O O Hf O O O Hf Hf O Hf O O Hf Hf O Hf O O Hf O O O O O O Hf O O Hf Hf Hf O O Hf Hf Hf O Hf O O O O O O O O O O O O In In In O O O O In O O In In O In In In O O O In O In O O O In O", "tags": "010000101011000010001100101101100111011101101010101010001111111000110110212121212221211122121222221122121221111222212111122112112111222211111221111111111111111111111111111111", "positions_angstrom": [[1.927, 1.31, 7.519], [7.035, 10.376, 11.708], [3.949, 4.829, 5.747], [0.362, 1.265, 5.398], [1.901, 1.433, 5.886], [4.692, 8.739, 5.263], [3.994, 8.276, 11.892], [2.369, 4.428, 5.877], [2.699, 2.955, 14.218], [0.579, 6.617, 7.321], [1.478, 4.792, 11.721], [6.462, 5.167, 11.819], [9.398, 4.539, 7.098], [5.057, 4.369, 7.948], [8.849, 8.543, 5.943], [2.846, 0.21, 5.371], [7.08, 7.739, 17.26], [0.757, 1.27, 8.635], [10.086, 7.746, 5.222], [2.122, 8.178, 5.742], [8.068, 4.331, 15.243], [1.214, 7.568, 15.03], [7.41, 8.107, 5.31], [7.438, 3.297, 8.324], [5.055, 2.839, 10.0], [5.612, 6.641, 6.557], [4.968, 7.911, 9.402], [1.071, 7.847, 12.154], [5.364, 5.053, 6.517], [9.66, 3.524, 11.334], [2.264, 1.72, 13.206], [6.166, 9.104, 7.381], [8.04, 3.655, 6.847], [2.348, 0.326, 14.017], [0.165, 4.944, 9.401], [9.716, 9.005, 8.764], [9.86, 1.13, 7.83], [4.714, 9.543, 16.545], [3.503, 10.584, 16.696], [0.859, 2.085, 9.996], [2.357, 2.89, 5.324], [10.267, 7.807, 9.702], [6.54, 10.516, 13.295], [6.804, 4.389, 6.036], [8.639, 5.405, 14.147], [1.598, 4.3, 7.333], [4.665, 8.591, 17.957], [5.981, 8.136, 6.074], [5.11, 0.05, 9.344], [1.528, 5.65, 5.123], [10.388, 2.086, 11.357], [9.491, 1.085, 6.243], [6.07, 3.776, 9.118], [8.904, 10.156, 5.792], [3.611, 9.394, 7.569], [0.962, 7.053, 5.804], [5.895, 6.706, 11.74], [9.157, 8.826, 11.881], [8.43, 9.697, 9.516], [0.539, 10.041, 8.936], [6.719, 4.763, 10.27], [8.482, 10.073, 11.073], [4.548, 7.221, 10.796], [8.875, 8.168, 7.517], [4.966, 9.235, 8.46], [0.256, 5.11, 7.836], [5.106, 0.681, 13.057], [10.52, 4.848, 10.987], [3.306, 9.262, 5.97], [10.22, 7.735, 11.298], [0.729, 1.907, 12.695], [8.444, 2.309, 6.023], [3.09, 6.995, 24.684], [3.086, 0.938, 20.994], [3.086, 1.746, 24.687], [1.571, 3.685, 20.06], [6.588, 9.435, 24.742], [6.321, 4.996, 17.469], [4.835, 1.785, 22.732], [8.268, 5.548, 19.213], [10.088, 5.624, 23.212], [4.838, 3.038, 24.316], [1.339, 8.287, 24.314], [1.373, 6.816, 16.93], [8.337, 8.288, 24.314], [2.985, 8.431, 20.336], [1.245, 7.262, 20.653], [1.244, 0.613, 18.906], [8.337, 1.788, 22.732], [1.338, 3.037, 24.315], [1.192, 1.744, 20.524], [3.088, 9.436, 24.746], [1.483, 6.16, 19.016], [1.34, 4.509, 22.926], [1.334, 1.786, 22.73], [3.088, 4.187, 24.744], [10.087, 6.992, 24.684], [8.335, 7.037, 22.729], [6.564, 0.435, 21.103], [5.006, 1.684, 20.572], [6.586, 6.994, 24.684], [10.088, 4.183, 24.737], [6.611, 8.164, 20.14], [3.09, 10.874, 23.217], [1.334, 6.306, 13.354], [6.588, 1.745, 24.687], [6.588, 5.624, 23.213], [6.86, 2.796, 20.05], [10.124, 5.757, 21.089], [6.566, 9.628, 18.718], [3.014, 4.634, 18.973], [8.338, 9.761, 22.926], [6.588, 10.874, 23.216], [10.088, 9.432, 24.738], [6.588, 4.186, 24.741], [6.324, 4.597, 19.458], [4.836, 7.035, 22.727], [0.963, 1.169, 16.279], [9.993, 8.148, 20.265], [1.615, 8.661, 17.486], [6.475, 5.8, 21.108], [4.838, 4.508, 22.927], [4.838, 8.286, 24.314], [4.938, 10.847, 19.082], [8.315, 10.499, 18.782], [8.338, 3.038, 24.315], [9.9, 0.906, 17.539], [8.396, 7.051, 20.615], [4.838, 9.759, 22.928], [3.115, 5.952, 21.113], [5.116, 6.665, 16.947], [4.655, 7.258, 20.666], [10.09, 10.874, 23.214], [1.342, 9.76, 22.928], [3.088, 5.623, 23.214], [8.337, 4.51, 22.925], [4.518, 3.544, 19.839], [8.56, 2.096, 16.914], [4.739, 6.065, 19.068], [10.144, 0.624, 21.183], [9.9, 2.474, 19.311], [10.088, 1.742, 24.687], [1.337, 7.035, 22.73], [8.428, 6.845, 14.949], [7.549, 0.847, 14.231], [9.609, 9.749, 16.209], [6.536, 8.983, 13.909], [10.252, 4.551, 19.199], [4.848, 7.558, 13.633], [4.824, 0.96, 11.054], [3.743, 5.886, 10.422], [4.412, 8.329, 15.547], [3.178, 5.991, 16.997], [3.121, 2.035, 11.806], [7.135, 2.417, 15.537], [10.221, 5.612, 17.285], [9.772, 6.178, 11.534], [8.374, 1.429, 20.464], [8.189, 5.817, 16.874], [5.286, 4.211, 12.465], [2.939, 2.018, 16.101], [2.88, 9.888, 18.756], [4.459, 4.33, 14.434], [6.217, 10.164, 16.629], [5.515, 6.061, 15.072], [7.724, 5.191, 12.812], [7.867, 8.877, 15.539], [5.093, 2.767, 15.614], [1.192, 9.733, 15.448], [10.243, 5.252, 13.966], [9.321, 0.926, 11.246], [3.227, 5.886, 13.68], [3.501, 4.043, 11.18], [2.76, 3.384, 17.576]]}, "run_times": ["melt and quench of 2 cells with the learned potential PET-MAD, 64 runs (174 atoms): 3,226 to 5,689 s each on 4 vCPUs (AMD EPYC, Intel Xeon).", "r²SCAN relaxation, 127 runs (174 atoms): 132 to 1,174 s each on 16 vCPUs (AMD EPYC, Intel Xeon).", "HSE06 single point, 4 runs (174 atoms): 539 to 1,012 s each on 16 vCPUs (AMD EPYC, Intel Xeon)."]}